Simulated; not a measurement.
{"material": "amorphous Ge₂₉Sb₁₂Se₃₇S₂₂", "nominal_atomic_percent": {"Ge": 29.0, "S": 22.0, "Sb": 12.0, "Se": 37.0}, "how_its_cells_were_made": "A learned potential (a NEP) cooled 6 melts of about 100 atoms (starting temperature 1200 K) at 0.7 K/ps, under 0.3 GPa, and another, PET-MAD, annealed them. VASP, in r²SCAN+rVV10 without spin, then relaxed each glass's atoms and volume at 0 K. The melts were cooled under a load, which was chosen to bring six trial glasses near their measured densities. So fast a quench leaves more disorder than a real glass has, and the composition may really crystallise or unmix.", "cell": "Number 6 of 6. One cell's values scatter about the glass's.", "atoms_in_the_cell": {"Ge": 29, "S": 22, "Sb": 12, "Se": 37}, "structure": {"method": "A learned potential's quench, last relaxed in r²SCAN+rVV10 by our DFT code.", "cubic_cell_side_angstrom": 14.177, "positions_angstrom": {"Ge": [[12.22, 3.6, 6.1], [4.86, 6.56, 9.51], [10.23, 12.03, 7.27], [0.13, 11.88, 0.38], [5.63, 9.31, 4.12], [5.47, 10.03, 8.9], [12.41, 0.35, 13.58], [9.32, 1.9, 0.77], [3.97, 3.08, 10.16], [0.71, 5.39, 3.7], [7.37, 6.75, 11.98], [6.42, 2.03, 3.09], [9.27, 2.32, 4.74], [6.75, 2.29, 10.92], [10.2, 8.85, 13.96], [1.32, 13.93, 0.66], [0.09, 9.13, 1.94], [8.06, 10.98, 1.82], [0.52, 8.23, 5.85], [9.6, 5.46, 0.41], [7.99, 10.82, 10.78], [13.02, 10.66, 7.92], [12.49, 6.51, 12.75], [13.54, 2.33, 3.35], [1.52, 7.1, 0.61], [2.18, 9.66, 3.31], [8.33, 5.62, 10.02], [1.31, 5.1, 12.19], [2.88, 1.74, 3.02]], "S": [[3.93, 8.1, 2.89], [0.25, 1.4, 13.75], [10.28, 7.34, 1.43], [1.66, 10.4, 14.02], [5.61, 2.05, 9.0], [12.1, 8.74, 12.8], [10.06, 10.87, 0.66], [12.61, 4.59, 4.13], [13.46, 11.34, 2.36], [5.2, 3.58, 11.94], [13.43, 4.59, 7.7], [9.94, 3.94, 1.93], [1.92, 9.95, 5.56], [8.33, 0.92, 2.79], [5.22, 7.2, 11.61], [10.62, 5.31, 12.61], [8.46, 13.87, 9.47], [1.36, 0.07, 2.89], [2.28, 1.73, 10.61], [3.42, 13.75, 14.07], [7.07, 3.62, 4.63], [6.23, 7.11, 5.29]], "Sb": [[4.44, 5.83, 3.87], [3.39, 2.8, 0.6], [10.15, 0.48, 7.81], [7.3, 5.9, 3.41], [10.97, 9.9, 3.96], [11.61, 4.42, 9.33], [1.27, 1.86, 8.31], [4.09, 13.26, 9.34], [9.34, 13.61, 11.75], [0.89, 12.42, 7.72], [8.16, 10.55, 6.19], [4.11, 11.38, 0.43]], "Se": [[10.29, 6.69, 9.28], [8.19, 0.62, 6.19], [12.14, 11.59, 5.72], [2.12, 11.62, 9.82], [10.07, 3.89, 6.95], [6.97, 8.91, 2.04], [3.91, 8.36, 8.29], [13.56, 6.02, 10.7], [12.67, 1.35, 5.5], [7.3, 5.49, 13.98], [6.67, 5.6, 8.35], [13.68, 0.06, 8.98], [11.05, 10.89, 9.25], [11.16, 1.36, 11.83], [1.69, 6.2, 5.84], [1.88, 7.44, 12.42], [7.04, 0.49, 12.43], [2.98, 5.06, 9.31], [7.72, 9.23, 8.84], [1.66, 3.09, 4.58], [11.29, 0.45, 1.48], [8.82, 3.38, 10.7], [6.72, 12.59, 0.85], [12.8, 12.31, 12.8], [13.19, 8.03, 4.03], [4.76, 0.76, 4.14], [8.12, 8.92, 12.7], [9.74, 8.55, 5.77], [9.0, 11.89, 3.88], [5.93, 2.66, 0.9], [5.16, 11.81, 7.4], [3.07, 0.35, 7.21], [3.73, 11.47, 3.02], [13.81, 5.42, 0.23], [13.53, 8.34, 7.89], [5.5, 10.93, 11.1], [3.27, 5.27, 1.26]]}}, "density": {"method": "The volume that VASP's r²SCAN+rVV10 gave after the learned potential's quench.", "known_error": "It was about 4% under the measured density in 32 chalcogenide glasses and films.", "g_per_cm3": 4.19}, "thermal_conductivity": {"method": "Calculated by the harmonic theory of Allen and Feldman, in r²SCAN+rVV10 without spin, by our plane-wave PAW DFT code. That relaxed the cell's atoms again at its volume, to 0.003 eV/Å, and found its force constants by perturbation theory, at 300 eV and Γ. They were interpolated to 4×4×4 wavevectors, with the long-ranged forces of the Born charges. A mode's diffusivity sums its couplings to the others by the heat flux, and we gave that sum's delta function a Gaussian's standard deviation of 0.45 meV, which is four spacings of the lower half of the modes. The modes have Bose–Einstein statistics, and the structure is frozen at every temperature. Anharmonicity, the long free paths of sound waves, any electrons' heat and a film's interfaces are left out.", "known_error": "It usually reads low, and it failed its check on changes. For about 35 chalcogenide glasses and films at room temperature, it gave a median of about 0.75 of the measured value, and 0.6 to 1.15 for eight in ten. Most bulk selenides read about 0.7, as did Ge₂Sb₂Te₅, the best-measured film, while one laboratory's films and two Te-rich glasses mostly read high. It followed the changes among bulk Ge–Ga–Se glasses, but among like tellurides it did worse than assuming none. Other temperatures are unchecked, and many such glasses soften or crystallise below 600 K.", "at_300_k_w_per_m_k": 0.162, "along_x_y_and_z_at_300_k_w_per_m_k": [0.193, 0.17, 0.125], "by_temperature_w_per_m_k": {"100 K": 0.143, "150 K": 0.154, "200 K": 0.159, "250 K": 0.161, "300 K": 0.162, "400 K": 0.164, "500 K": 0.165, "600 K": 0.165}}, "dielectric_response": {"method": "Perturbation theory in r²SCAN+rVV10 by our DFT code, on one shifted k-point, with the ions' part from the harmonic modes at Γ. One soft mode can dominate that part in a cell.", "known_error": "These weren't checked against measurements, and defect levels in a quenched cell's gap can inflate them. In 99 chalcogenide cells the electronic constant was a median 6% above that of a method in VASP, and the static one 9%.", "electronic_dielectric_constant": 7.67, "static_dielectric_constant": 17.3, "mean_born_charges_e": {"Ge": 2.38, "S": -1.83, "Sb": 2.72, "Se": -1.66}}, "run_times": ["r²SCAN+rVV10 relaxation, perturbation theory with a field and Allen–Feldman sums in our DFT code (100 atoms): 898 s on 16 vCPUs (AMD EPYC)."]}